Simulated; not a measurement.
{"material": "amorphous SiO₂/largely crystalline HfO₂ with an oxide layer of 50% Ca and 50% Y", "family": "dipole layers between amorphous silica and largely crystalline hafnia", "design": {"dopant": "Ca", "codopant": "Y", "share": 50}, "added_cations_1e14_per_cm2": {"Ca": 3.63, "Y": 3.63}, "method": "Learned potentials made this structure. NEP89 quenched the two films, and PET-MAD relaxed them, and then, with every mass set to 25 u, melted the middle of the stack at 5000 K, held it at 3200 K for 4.5 ps, cooled it to 1400 K in 9 ps and then to 100 K, and relaxed it. r²SCAN at 500 eV (PAW, Γ point, dipole correction) then relaxed it for up to 12 steps, towards 0.12 eV/Å. Atoms tagged 0 stayed where the potentials put them, and those tagged 2 moved as one body. The undoped stacks' and crystalline oxides' values were calculated beforehand in the DFT code, with the same PAW files. A threshold shift is the vacuum step of a blank, which is the same stack with a layer of HfO₂, less this stack's.", "check_against_measurements": "This method missed its check: for six elements, differences between mean shifts were 0.32 V off, where 0.25 was allowed and predicting no change gives 0.44. That supports a large change's direction, and not its size. The other quantities are unchecked. No measured shift was compared for Ca. Measured with Y alone, in other stacks: −0.14 V for 0.1 nm of its oxide, and −0.22 V for 0.7 nm (Zheng et al., IEEE Transactions on Electron Devices, 2022).", "limits": "There is no silicon channel, gate metal or fixed charge, and the layer was put at the interface by hand. The potentials have no explicit long-range electrostatics. PET-MAD's energies favour large dipoles more than r²SCAN's do, so it probably exaggerates differences between layers. The slab's free faces can set its gap. The melt's height is fixed by an assumed volume for each oxide, which the added thickness mostly repeats.", "note": "This is one small glass. Its step scatters from glass to glass by 0.6 to 1.2 V, depending on the layer, so only the mean of many is a prediction. A state's shares are as the DFT code divides it among the atoms, and another division would give other shares.", "zero_of_the_shifts": "The blank only adds HfO₂ to HfO₂, which should shift nothing, yet its vacuum step lies 0.26 ± 0.05 V from that of the stack with no layer, for an unknown cause. So the zero of these shifts is unsure by about that much, and those from the blank were mostly more negative than the measured ones.", "threshold_shift_of_all_cells_V": {"mean": -0.735, "standard_error": 0.08, "cells": 128, "mean_from_the_stack_with_no_layer": -0.47}, "r2SCAN": {"vacuum_step_hafnia_less_silica_eV": -0.054, "slab_gap_eV": 4.274, "highest_filled_state_shares": {"O": 0.94, "Si": 0.0, "Hf": 0.05, "Y": 0.0, "Ca": 0.0}, "lowest_empty_state_shares": {"O": 0.7, "Si": 0.26, "Hf": 0.01, "Y": 0.02, "Ca": 0.01}, "threshold_shift_V": -0.713, "largest_force_left_eV_per_angstrom": 0.111, "dopants": {"Ca": {"effective_coordination_number": 4.99, "oxygen_bond_angstrom": 2.319, "share_of_its_oxygens_on_Si": 0.39, "share_of_its_oxygens_on_Hf": 0.56}, "Y": {"effective_coordination_number": 5.37, "oxygen_bond_angstrom": 2.253, "share_of_its_oxygens_on_Si": 0.56, "share_of_its_oxygens_on_Hf": 0.44}}, "Si_O_Si_bridges": 42, "oxygens_on_one_Si": 11, "O_O_bonds": 0}, "structure_from_the_learned_potentials": {"cell_angstrom": [10.5, 10.5, 29.0], "elements": "O Si Si O O Si Si O O Si O O O O O O Si Si O O O O O Si O O O O O Si O O Si Si Si O O O O O Si O Si O O Si O Si O O O O O O Si Si Si O Si O Si O O O O O Si Si Si O O O O O Hf O O O O O Hf O Hf O Hf O O O O Hf O O O O O Hf O Hf Hf O Hf O O Hf Hf O O O O Hf O O Hf O O Hf Hf O Hf Hf O Hf Hf O O O Hf O O O O Hf O Hf O O Hf Hf O O O O O O O O O O O Y Ca Y O O Ca O Y Y O O Ca Ca", "tags": "100010010110110111110011000011111010011100101100100110011100101100100111222212212121221211222221122221211212112212211212111111212112211222111111111111111111111111", "positions_angstrom": [[2.326, 4.619, 10.277], [0.858, 0.258, 6.789], [0.683, 7.931, 6.441], [0.767, 7.976, 8.071], [9.826, 5.671, 11.623], [5.648, 7.048, 6.696], [1.409, 3.101, 6.854], [5.136, 3.804, 11.955], [6.904, 7.275, 5.643], [4.242, 0.738, 13.707], [4.527, 9.77, 14.412], [8.52, 2.298, 8.316], [5.328, 0.946, 12.527], [7.643, 1.886, 13.413], [2.857, 6.079, 8.161], [5.681, 8.525, 12.326], [10.258, 8.416, 14.265], [6.897, 1.164, 12.225], [9.347, 7.099, 14.59], [1.676, 9.298, 10.631], [10.346, 3.455, 6.596], [1.143, 9.414, 5.907], [4.075, 1.915, 14.786], [1.681, 1.53, 12.392], [4.306, 6.373, 6.04], [8.108, 4.556, 7.095], [7.948, 8.412, 7.728], [8.141, 2.042, 5.843], [2.043, 2.081, 10.924], [7.935, 2.688, 9.777], [7.974, 7.756, 11.294], [2.962, 7.154, 10.633], [5.13, 3.962, 10.395], [8.178, 8.204, 6.107], [6.869, 8.938, 11.305], [1.36, 10.481, 8.312], [1.685, 6.778, 5.913], [2.794, 0.469, 12.947], [6.415, 9.279, 9.766], [1.278, 8.097, 14.823], [8.206, 0.493, 6.397], [6.148, 6.028, 7.844], [8.427, 6.286, 10.958], [6.993, 0.261, 7.492], [9.728, 9.821, 14.714], [5.366, 8.393, 13.96], [1.627, 2.932, 8.441], [8.802, 3.104, 6.92], [9.942, 9.425, 9.999], [5.395, 8.51, 7.425], [6.852, 3.969, 9.346], [9.117, 3.212, 10.748], [4.779, 5.442, 9.899], [9.749, 0.4, 6.911], [2.838, 5.842, 6.567], [2.528, 3.099, 9.783], [0.248, 9.598, 11.429], [7.621, 10.22, 11.936], [6.639, 9.308, 8.16], [1.596, 1.596, 6.221], [8.945, 4.259, 12.001], [2.412, 4.269, 6.281], [7.546, 5.102, 11.711], [6.949, 1.804, 10.663], [9.667, 7.594, 5.918], [8.064, 9.692, 5.402], [3.198, 5.915, 9.748], [0.899, 9.18, 9.162], [7.376, 5.182, 8.412], [8.387, 6.019, 9.35], [0.064, 8.469, 12.577], [4.168, 2.916, 9.572], [4.684, 6.584, 21.787], [4.354, 8.333, 23.598], [3.205, 10.084, 23.172], [7.163, 4.834, 23.551], [0.757, 4.717, 19.88], [9.607, 8.337, 23.595], [7.205, 10.087, 21.592], [0.984, 4.826, 16.164], [0.542, 1.334, 22.065], [0.378, 6.591, 18.122], [5.798, 4.833, 22.073], [8.604, 8.23, 19.942], [3.208, 3.083, 23.169], [1.91, 4.839, 23.548], [3.328, 10.408, 17.863], [7.211, 6.578, 21.59], [6.049, 3.112, 17.877], [7.169, 9.957, 19.437], [4.681, 3.084, 21.778], [4.68, 10.086, 21.787], [9.933, 6.587, 21.782], [1.909, 1.334, 23.538], [9.606, 4.839, 23.598], [2.061, 10.255, 19.425], [6.628, 8.092, 14.875], [8.461, 6.584, 23.175], [5.796, 1.336, 22.076], [9.604, 1.33, 23.593], [8.46, 3.085, 23.18], [0.939, 1.29, 15.927], [1.956, 3.088, 21.585], [2.17, 3.018, 19.483], [4.598, 4.879, 17.971], [7.212, 3.084, 21.593], [3.411, 1.352, 19.925], [9.932, 3.088, 21.789], [3.494, 2.882, 17.821], [10.094, 1.295, 17.587], [9.926, 10.084, 21.777], [7.165, 8.334, 23.543], [10.045, 4.634, 17.879], [1.956, 10.081, 21.584], [1.96, 6.583, 21.585], [7.322, 3.361, 19.459], [7.215, 6.711, 19.298], [4.35, 1.338, 23.597], [7.503, 6.528, 15.855], [3.208, 6.583, 23.173], [3.28, 4.719, 19.602], [4.782, 1.305, 18.385], [1.951, 6.376, 19.444], [6.195, 6.12, 17.522], [0.885, 2.995, 17.871], [1.125, 8.354, 19.887], [0.547, 4.838, 22.07], [6.509, 5.156, 14.782], [1.913, 8.336, 23.542], [8.99, 2.772, 18.592], [3.323, 6.627, 18.022], [8.46, 10.083, 23.174], [7.162, 1.338, 23.552], [9.868, 8.428, 18.459], [6.014, 8.313, 19.92], [4.353, 4.83, 23.592], [0.546, 8.338, 22.067], [5.794, 8.335, 22.073], [8.495, 5.121, 19.241], [6.269, 1.392, 19.948], [5.989, 4.947, 19.886], [8.881, 10.339, 18.466], [8.306, 7.523, 17.539], [0.748, 9.881, 17.814], [2.286, 5.491, 13.731], [8.764, 4.901, 16.345], [0.304, 0.57, 12.146], [8.859, 1.793, 16.142], [1.268, 2.553, 13.54], [4.562, 4.953, 13.831], [2.162, 9.975, 15.983], [9.763, 1.434, 14.259], [3.979, 4.718, 16.022], [4.266, 7.203, 14.061], [2.607, 6.536, 15.898], [9.367, 3.768, 13.433], [0.197, 5.296, 14.268], [2.307, 3.032, 15.9], [6.056, 10.392, 17.891], [0.794, 1.268, 19.834], [7.219, 3.191, 15.678], [2.448, 7.568, 12.64]]}, "structure_after_r2SCAN": {"cell_angstrom": [10.5, 10.5, 29.0], "elements": "O Si Si O O Si Si O O Si O O O O O O Si Si O O O O O Si O O O O O Si O O Si Si Si O O O O O Si O Si O O Si O Si O O O O O O Si Si Si O Si O Si O O O O O Si Si Si O O O O O Hf O O O O O Hf O Hf O Hf O O O O Hf O O O O O Hf O Hf Hf O Hf O O Hf Hf O O O O Hf O O Hf O O Hf Hf O Hf Hf O Hf Hf O O O Hf O O O O Hf O Hf O O Hf Hf O O O O O O O O O O O Y Ca Y O O Ca O Y Y O O Ca Ca", "tags": "100010010110110111110011000011111010011100101100100110011100101100100111222212212121221211222221122221211212112212211212111111212112211222111111111111111111111111", "positions_angstrom": [[2.378, 4.599, 10.273], [0.858, 0.258, 6.789], [0.683, 7.931, 6.441], [0.767, 7.976, 8.071], [9.84, 5.634, 11.568], [5.648, 7.048, 6.696], [1.409, 3.101, 6.854], [5.223, 3.724, 11.84], [6.904, 7.275, 5.643], [4.349, 0.775, 13.581], [4.677, 9.843, 14.318], [8.52, 2.298, 8.316], [5.365, 0.916, 12.345], [7.676, 1.948, 13.258], [2.857, 6.079, 8.161], [5.7, 8.53, 12.241], [10.412, 8.462, 14.159], [6.941, 1.152, 12.118], [9.594, 7.08, 14.42], [1.72, 9.353, 10.587], [10.346, 3.455, 6.596], [1.143, 9.414, 5.907], [4.222, 1.962, 14.626], [1.79, 1.571, 12.284], [4.306, 6.373, 6.04], [8.108, 4.556, 7.095], [7.948, 8.412, 7.728], [8.141, 2.042, 5.843], [2.244, 2.005, 10.812], [7.938, 2.675, 9.758], [8.024, 7.759, 11.25], [2.918, 7.206, 10.551], [5.174, 3.987, 10.304], [8.178, 8.204, 6.107], [6.923, 8.942, 11.27], [1.36, 10.481, 8.312], [1.685, 6.778, 5.913], [2.846, 0.481, 12.922], [6.428, 9.284, 9.753], [1.465, 8.248, 14.649], [8.206, 0.493, 6.397], [6.148, 6.028, 7.844], [8.46, 6.288, 10.924], [6.993, 0.261, 7.492], [9.797, 9.842, 14.589], [5.528, 8.464, 13.912], [1.627, 2.932, 8.441], [8.802, 3.104, 6.92], [9.956, 9.453, 9.979], [5.395, 8.51, 7.425], [6.852, 3.969, 9.346], [9.093, 3.202, 10.74], [4.796, 5.501, 9.931], [9.749, 0.4, 6.911], [2.838, 5.842, 6.567], [2.609, 3.107, 9.714], [0.297, 9.65, 11.382], [7.69, 10.208, 11.909], [6.639, 9.308, 8.16], [1.596, 1.596, 6.221], [8.913, 4.246, 11.989], [2.412, 4.269, 6.281], [7.547, 5.125, 11.672], [6.971, 1.714, 10.543], [9.667, 7.594, 5.918], [8.064, 9.692, 5.402], [3.2, 5.927, 9.747], [0.899, 9.18, 9.162], [7.376, 5.182, 8.412], [8.406, 6.011, 9.321], [0.146, 8.496, 12.478], [4.231, 2.999, 9.394], [5.001, 6.673, 21.447], [4.671, 8.422, 23.258], [3.522, 10.173, 22.832], [7.479, 4.923, 23.211], [1.058, 4.81, 19.543], [9.924, 8.426, 23.255], [7.522, 10.176, 21.252], [1.154, 4.884, 15.8], [0.858, 1.423, 21.725], [0.702, 6.677, 17.76], [6.115, 4.922, 21.733], [8.911, 8.307, 19.637], [3.525, 3.172, 22.829], [2.227, 4.928, 23.208], [3.618, 10.525, 17.531], [7.528, 6.667, 21.25], [6.335, 3.215, 17.546], [7.446, 10.045, 19.096], [4.998, 3.173, 21.439], [4.997, 10.176, 21.447], [10.249, 6.676, 21.442], [2.226, 1.423, 23.198], [9.923, 4.928, 23.258], [2.373, 10.342, 19.102], [6.885, 8.221, 14.676], [8.778, 6.673, 22.835], [6.113, 1.425, 21.736], [9.921, 1.419, 23.253], [8.776, 3.174, 22.84], [1.109, 1.355, 15.626], [2.273, 3.177, 21.245], [2.47, 3.108, 19.164], [4.87, 4.974, 17.673], [7.528, 3.173, 21.254], [3.721, 1.441, 19.601], [10.249, 3.177, 21.45], [3.78, 2.983, 17.52], [10.363, 1.374, 17.349], [10.242, 10.173, 21.437], [7.482, 8.423, 23.204], [10.312, 4.724, 17.578], [2.273, 10.17, 21.244], [2.277, 6.672, 21.245], [7.613, 3.453, 19.138], [7.512, 6.801, 18.996], [4.667, 1.427, 23.257], [7.754, 6.595, 15.611], [3.525, 6.672, 22.833], [3.575, 4.812, 19.293], [5.083, 1.408, 18.05], [2.243, 6.47, 19.128], [6.453, 6.221, 17.233], [1.179, 3.09, 17.555], [1.416, 8.436, 19.561], [0.864, 4.927, 21.73], [6.718, 5.278, 14.507], [2.23, 8.425, 23.202], [9.316, 2.864, 18.366], [3.616, 6.726, 17.723], [8.776, 10.172, 22.834], [7.479, 1.427, 23.212], [10.162, 8.511, 18.158], [6.297, 8.406, 19.58], [4.669, 4.919, 23.252], [0.862, 8.426, 21.727], [6.111, 8.424, 21.733], [8.78, 5.213, 18.942], [6.568, 1.481, 19.601], [6.275, 5.031, 19.556], [9.172, 10.403, 18.164], [8.59, 7.609, 17.254], [1.048, 9.972, 17.526], [2.513, 5.679, 13.407], [8.928, 4.948, 16.144], [0.393, 0.636, 12.053], [9.033, 1.867, 15.973], [1.381, 2.716, 13.307], [4.748, 5.099, 13.629], [2.412, 10.084, 15.71], [9.864, 1.462, 14.12], [4.152, 4.803, 15.734], [4.421, 7.309, 14.081], [2.719, 6.606, 15.694], [9.396, 3.785, 13.404], [0.475, 5.307, 13.856], [2.502, 3.108, 15.666], [6.355, 10.494, 17.545], [1.1, 1.356, 19.49], [7.446, 3.31, 15.395], [2.709, 7.844, 12.553]]}, "run_times": ["melt and quench of 2 cells with the learned potential PET-MAD, 64 runs (162 atoms): 2,284 to 5,014 s each on 4 vCPUs (AMD EPYC, Intel Xeon).", "r²SCAN relaxation, 128 runs (162 atoms): 101 to 951 s each on 16 vCPUs (AMD EPYC, Intel Xeon).", "HSE06 single point, 4 runs (162 atoms): 421 to 576 s each on 16 vCPUs (AMD EPYC)."]}